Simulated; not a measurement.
{"formula": "Sr6MgIn5", "space_group": "Immm", "property": "magnetic ground state among collinear orders", "method": {"name": "r²SCAN", "program": "dft", "known_error": "On metals with no moment on V to Ni or in an f shell in our tests, it told rightly whether a magnet has a net moment or is an antiferromagnet in 4 of 7, gave moments to 7 of 18 that have no magnetic order, and made weak magnets' moments several times too large. Its competing phases and elements may have used any of our builds. Put on one zero, their energies agreed within 0.13 meV per atom in nine of ten, but about one magnetic run in fifty ended in another state."}, "notes": ["The moments are spins alone, and a site's is that within a sphere whose radius is about 0.4 of its atom's shortest bond.", "A label such as In2 counts that element's sites, in the structure's order.", "The polarisation is averaged over about 0.1 eV, and is negative since it favours the spin of the negative moments.", "This is the lowest state found from two collinear starts."], "caution": "Some of these results are doubtful; see the notes after them.", "structure": {"cell": {"a": 5.741, "b": 8.199, "c": 17.214}, "sites": [["Sr", "4g", 0, 0.2564, 0], ["Sr", "8l", 0, 0.2472, 0.3306], ["Mg", "2b", 0, 0.5, 0.5], ["In", "2c", 0.5, 0.5, 0], ["In", "4i", 0, 0, 0.1603], ["In", "4j", 0.5, 0, 0.334]], "relaxed_in": "r²SCAN", "starting_structure": "a calculated one from the Alexandria database"}, "values": {"magnetic_order": "ferrimagnetic", "kind_of_order_is_decided_in_this_method": false, "net_moment_μB_per_formula_unit": 0.0, "site_moments_μB": {"In2": 0.05, "In3": -0.05}, "spin_polarisation_at_fermi_level_percent": -6}, "ground_state": {"method": "r²SCAN", "program": "dft", "energy_above_hull_meV_per_atom": 26}, "notes_on_the_results": {"notes": ["Its moments are too faint for the states to be ranked, so the kind of order isn't decided.", "Spins are opposed in all of the In1–In3 pairs at 4.05 Å and in all of the In2–In3 pairs at 4.10 Å. DFT often gives a metal weak moments that the real one lacks, so this one's may not be real."]}}